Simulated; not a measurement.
{"formula": "Sc2HfZn8", "space_group": "C2/m", "property": "relaxed structure and formation energy", "method": {"name": "r²SCAN", "program": "dft", "known_error": "On alloys and other crystals with few anions or none in our tests, it missed measured formation enthalpies by 0.05 eV per atom and volumes by 1.5% on average. Its competing phases and elements may have used any of our builds. Put on one zero, their energies agreed within 0.13 meV per atom in nine of ten, but about one magnetic run in fifty ended in another state."}, "notes": ["A learned potential took the relaxation's first steps, and DFT finished it. No distortion of lower symmetry was looked for, except any that an order of spins or orbitals brings, so the crystal may be unstable against one.", "The values with spin–orbit coupling rest on a further run, with no atom moved. All the others leave it out.", "The hull is built from a list of measured and predicted phases of these elements, in the same method. Most of those were relaxed by a learned potential and then loosely by DFT, which in a few left the potential's cell as it was.", "In our tests the cohesive energies of 22 transition metals missed by 0.4 eV per atom on average, and a compound carries its elements' errors in proportion.", "The states at the Fermi level are averaged over about 0.1 eV.", "A label such as Zn1 counts that element's sites, in the structure's order.", "The crystal's structure is within 0.1 Å of space group Immm.", "The formation energy is relative to hcp Sc (ferromagnetic in r²SCAN, unlike the real metal; the moments lower that metal by about 40 meV per Sc atom), hcp Hf and hcp Zn.", "Our list of phases has no other structure of this formula, so none was compared."], "structure": {"cell": {"a": 14.902, "b": 4.621, "c": 5.548, "beta": 111.59}, "sites": [["Sc", "4i", 0.1876, 0, 0.6947], ["Hf", "2a", 0, 0, 0], ["Zn", "4h", 0, 0.2468, 0.5], ["Zn", "4i", 0.2006, 0, 0.2078], ["Zn", "4i", 0.3749, 0, 0.6462], ["Zn", "4i", 0.3774, 0, 0.1021]], "relaxed_in": "r²SCAN", "before_relaxation": {"source": "a calculated one from the Alexandria database", "space_group": "C2/m", "cell": {"a": 15, "b": 4.683, "c": 5.61, "beta": 111.4}, "sites": [["Sc", "4i", 0.1877, 0, 0.7025], ["Hf", "2a", 0, 0, 0], ["Zn", "4h", 0, 0.246, 0.5], ["Zn", "4i", 0.2009, 0, 0.2155], ["Zn", "4i", 0.3736, 0, 0.6424], ["Zn", "4i", 0.3792, 0, 0.1009]]}}, "values": {"formation_energy_eV_per_atom": -0.259, "energy_above_hull_meV_per_atom": 81, "cohesive_energy_eV_per_atom": 2.64, "band_gap_eV": 0.0, "states_at_fermi_level_per_eV_per_atom": 0.43, "unenhanced_sommerfeld_coefficient_mJ_per_K2_per_mol_of_atoms": 1.01, "density_g_per_cm3": 7.4, "volume_Å3_per_atom": 16.15, "magnetic_order": "none", "formation_energy_with_spin_orbit_eV_per_atom": -0.258, "band_gap_with_spin_orbit_eV": 0.0, "states_at_fermi_level_with_spin_orbit_per_eV_per_atom": 0.43, "dimensions_of_bonding": 3, "is_polar": false, "nearest_neighbours_Å": {"Zn–Zn": 2.28, "Hf–Zn": 2.78, "Sc–Zn": 2.78}, "neighbours": {"Sc": "12 Zn at 2.78 to 2.91 Å", "Hf": "14 Zn at 2.78 to 3.16 Å", "Zn1": "6 Zn (1 at 2.28, 1 at 2.34 and 4 at 2.57 Å), 2 Sc at 2.84 Å and 2 Hf at 3.00 Å", "Zn2": "4 Sc at 2.78 Å, 1 Hf at 2.78 Å and 6 Zn at 2.82 to 2.90 Å", "Zn3": "7 Zn at 2.52 to 3.03 Å, 3 Sc (1 at 2.90 and 2 at 2.91 Å) and 2 Hf at 3.16 Å", "Zn4": "7 Zn at 2.52 to 3.03 Å, 3 Sc (2 at 2.89 and 1 at 2.90 Å) and 2 Hf at 3.12 Å"}, "shortest_distances_of_other_pairs_Å": {"Sc–Hf": 3.76, "Sc–Sc": 3.95}, "lowest_mixture_of_other_formulas": [{"formula": "ScZn3", "space_group": "Pnma", "share_of_atoms": 0.727, "formation_energy_eV_per_atom": -0.359, "structure_is_by_analogy": true}, {"formula": "HfZn2", "space_group": "Fd-3m", "share_of_atoms": 0.273, "formation_energy_eV_per_atom": -0.288, "structure_is_from": "the Materials Project"}], "energy_above_that_mixture_meV_per_atom": 81}, "notes_on_the_results": {"notes": ["No lower state came from starting with parallel or opposed spins."]}, "run_times": {"relaxation_and_ground_state": ["The learned potential PET-MAD, first guess at the structure, which DFT may not use (11 atoms): 14 s on 4 vCPUs (AMD EPYC).", "r²SCAN single point, 5 runs (11 atoms): from 12 s (48 k-points, spin-polarised) to 35 s (256 k-points, light settings) on 4 vCPUs (Intel Xeon), summing to 2.1 min.", "r²SCAN single point, 7 runs (spin-polarised, light settings): from 11 s (11 atoms, 200 k-points) to 54 s (22 atoms, 120 k-points) on 16 vCPUs, summing to 3.0 min.", "r²SCAN relaxation, 2 runs (11 atoms): 15 s (540 k-points, 4 steps) and 57 s (200 k-points, 7 steps) on 16 vCPUs.", "r²SCAN single point with band energies (11 atoms, 243 k-points, bands at 338 k-points): 24 s on 16 vCPUs (Intel Xeon).", "r²SCAN single point with density of states (11 atoms, 120 k-points, 960-point k-mesh for the density of states): 20 s on 16 vCPUs (Intel Xeon).", "r²SCAN+SOC single point with density of states (11 atoms, 120 k-points, 960-point k-mesh for the density of states): 36 s on 16 vCPUs (AMD EPYC).", "Together these used 98 vCPU-minutes."]}}